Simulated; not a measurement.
{"formula": "Cs2KNp3S8", "space_group": "R3m", "property": "band gap", "method": {"name": "HSE06, without phonons or spin–orbit coupling", "program": "dft", "known_error": "We have no test on such magnets, and in our tests on four magnetic dioxides of actinides HSE06 missed the measured gap by 0.3 eV on average."}, "notes": ["The least direct gap is taken within one spin.", "HSE06's band edges were sought on its k-mesh, at points where the ground state's bands lie at or near their edges, and where its own levels pointed to a narrower gap. So a place that symmetry doesn't fix is usually taken from those bands, and is only rough.", "Spin–orbit coupling, which is left out, splits a partly filled f shell, and may change this gap markedly.", "Coordinates of k are in the reciprocal axes of the conventional cell.", "The remaining notes are on the crystal's structure and ground state.", "A partly filled 5f shell has several states in r²SCAN, and a calculation can end in one that is up to 0.1 eV per atom above the lowest, with another gap and another ranking of the magnetic orders.", "The ground state's moments on neptunium are the spins alone, without the orbital moments that spin–orbit coupling brings. The real moments on neptunium, and their order, may be quite different, or they may vanish.", "r²SCAN puts the filled 5f levels of neptunium too high and the empty ones too low, so the real gap may be much wider than r²SCAN's.", "r²SCAN+rVV10 can choose the wrong magnetic order, or give one to a crystal that really has none."], "caution": "The crystal's structure or ground state is in some doubt; see the notes after the results.", "values": {"band_gap_eV": 1.29, "gap_type": "indirect", "valence_top_at": "zone-boundary point k = (0.5, 0, 0.5)", "conduction_bottom_at": "near k = (0.3, 0.3, 0.06)", "least_direct_gap_eV": 1.35, "least_direct_gap_at": "zone-boundary point k = (0, 0.5, 1)", "band_gap_with_spin_orbit_eV": null}, "structure": {"cell": {"a": 8.152, "c": 24.34}, "sites": [["Cs", "3a", 0, 0, 0], ["Cs", "3a", 0, 0, 0.3606], ["K", "3a", 0, 0, 0.6266], ["Np", "9b", 0.1662, 0.8338, 0.8328], ["S", "3a", 0, 0, 0.2237], ["S", "3a", 0, 0, 0.7712], ["S", "9b", 0.1509, 0.8491, 0.1106], ["S", "9b", 0.1815, 0.8185, 0.5568]], "relaxed_in": "r²SCAN+rVV10", "starting_structure": "a calculated one from the Alexandria database"}, "ground_state": {"method": "r²SCAN+rVV10", "program": "dft", "energy_above_hull_meV_per_atom": 101, "band_gap_eV": 0.56, "band_gap_with_spin_orbit_eV": 0.52, "magnetic_order": "ferromagnetic", "kind_of_order_is_decided_in_this_method": false}, "notes_on_the_results": {"notes": ["Both edges belong to the majority spin.", "HSE06 with spin–orbit coupling isn't set up here for magnets. The change that the coupling makes in r²SCAN+rVV10 would leave a gap of 1.25 eV, but what it does to this partly filled shell there needn't hold in HSE06.", "The remaining notes are on the crystal's structure and ground state.", "The magnetic order is undecided, since an order that lay near or below parallel spins in rougher runs has no final run on this structure.", "A distortion to a lower symmetry strains the crystal by up to 1.2% and shifts atoms by up to 0.09 Å, which is averaged out in the structure that is given."]}, "run_times": {"this_property": ["HSE06 single point with band energies, with its SCF unconverged, 2 runs (14 atoms, 3×3×3 k-mesh, bands at 8 k-points, spin-polarised): 2.4 to 3.0 min each on 32 vCPUs (Intel Xeon).", "PBEsol+U single point, 2 runs (14 atoms, 8 k-points, spin-polarised): 55 s to 4.8 min each on 4 vCPUs (Intel Xeon).", "PBEsol+U search for the lowest filling of the orbitals (14 atoms, 8 k-points, spin-polarised, light settings): 9.3 min on 4 vCPUs (Intel Xeon).", "HSE06 single point with band energies (14 atoms, 3×3×3 k-mesh, bands at 8 k-points, spin-polarised): 14 min on 32 vCPUs (Intel Xeon).", "Together these used 12 vCPU-hours."]}}